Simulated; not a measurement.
{"subject": "Diffusion of Th along the coincidence interface of Ir(111) with O-terminated α-quartz SiO2(0001)", "series": ["Solutes and the host's own atoms diffusing along the coincidence interface of Ir(111) with O-terminated α-quartz SiO2(0001), in which the moving element changes", "Diffusion of Th along interfaces of Ir (fcc), in which the liner or cap changes"], "method": "Plane-wave PAW r²SCAN, at a cutoff of 570 eV, with no spin–orbit coupling, zero-point energy, tunnelling or entropy. The periodic cell has 146 sites and one defect, 9.8 Å from its images. Its size is fixed, as are the atoms at its second interface, 12.7 Å away through the Ir and 11.2 Å on the other side. The perfect crystal's cell has 108 sites, and meshes that are about as dense. A learned potential proposed the defect's forms and the hops between them, some of several atoms at once, from 4.5 Å into the Ir, where heights are negative, to 1.0 Å beyond the interface. The guest wasn't tried on the sites of the SiO2 or inside that, where it may lie lower. An optimiser of ours then relaxed on r²SCAN's forces the forms that might be lowest, and the forms and saddles of the lowest routes, aiming at 0.03 eV/Å, on 6 k-points and with a Gaussian smearing of 0.25 eV. Those runs had no spin. It passed by those of the host's hops that the potential, corrected by the case's DFT results, put about 0.3 eV or more under their route's top. For some lesser hop it found only a path that stays under the route's top, and no saddle. Hops in which atoms pass from site to site in a ring round the cell were left out. Each relaxed hop was traced from end to end, in steps that move no atom by more than about 1 Å, so a short one may have no points but its ends and its top. No frequencies were calculated. Each energy is a single point on 31 k-points, with a search for lower electronic states, extrapolated from a smearing of 0.15 eV. There the program solves a few k-points and interpolates to the rest, and the search's trials take a coarser mesh. The other methods are such single points on r²SCAN's deciding structures, on 31 k-points, scaled to their own volume of Ir: PBEsol (510 eV, lengths × 0.9959) and RPBE (510 eV, lengths × 1.011). Lengths, charges and moments are r²SCAN's. A route is a chain of hops that carries Th on without end, at least partly along the named direction, and its migration barrier is its highest point over that defect's lowest form. A guest and its vacancy or extra atom travel together, within about half the cell's width, so routes on which they part are left out. Each activation energy counts from the lowest state in its own cell, so where the interface binds the mover it can have a higher one than the crystal and still carry more. An activation energy adds the cost of forming that defect from the lowest state of Th in the same cell, with the host's atoms taken from or given to the perfect crystal.", "known_errors": "In random cases without a gap, a second search, twice as hard and on another potential, changed the easiest direction's value by 0.03 eV on average (2% of the mean value), and by over 0.1 eV in 4 of 32, and the other direction's by 0.02 eV on average (1% of the mean value), and by over 0.1 eV in 3 of 32. In tests, mostly of metals' grain boundaries, a new search in a cell of about twice the area changed the easiest direction's value by 0.15 eV on average (8% of the mean value), and by over 0.1 eV in 7 of 12, and the other direction's by 0.13 eV on average (6% of the mean value), and by over 0.1 eV in 3 of 11. One ordered boundary or interface at 0 K isn't a real one, which is more disordered and has many routes.", "lab_check": "This sort missed its lab check, of activation energies along wires' interfaces. Differences between liners or caps were off by 0.39 eV, or 128% of their measured size. Real liners and caps are often amorphous, and ours are crystals.", "clean_interface": {"method": "r²SCAN", "surface_cells_of_wire_and_partner": [13, 4], "angle_between_their_shortest_lattice_vectors_deg": 13.9, "wire_strain_percent": 0, "partner_principal_strains_percent": [-0.4, -0.4], "wire_thickness_A": 12.7, "partner_thickness_A": 11.1, "wire_atoms_in_a_full_layer": 13, "wire_atoms_added_at_the_interface": 0, "wires_outer_layers": [{"atoms": 13, "spacing_from_the_partners_first_layer_A": 1.86}], "pairs_across_the_interface": {"Ir-O": {"shortest_A": 1.94, "within_2.48_A": {"pairs_per_nm2": 14.4, "mean_A": 2.1}}, "Ir-Si": {"shortest_A": 3.01, "within_3.02_A": {"pairs_per_nm2": 1.2, "mean_A": 3.01}}}, "work_of_parting_one_layer_within_the_wire_J_m2": 5.17, "partner": "Every layer of it has distorted, by 0.25 to 0.74 Å.", "found_by": "learned potentials' searches over translations and the number of the wire's atoms, with the lowest forms relaxed in r²SCAN. The orientation and termination were chosen, and the interface was kept sharp."}, "doubts": ["Some of these results are doubtful; see the notes after them."], "in_the_perfect_crystal": [{"defect": "Th on a site", "searched": {"PET-MAD": {"starts": 5, "forms": 1}, "r²SCAN": {"forms": 1}}, "forms": [{"form": "A", "Th": {"neighbours_A": {"Ir": [2.81, 2.81, 2.81, 2.81, 2.81, 2.81, 2.81, 2.81, 2.81, 2.81, 2.81, 2.81]}, "next_atom_beyond_those_A": 3.84, "Voronoi_volume_A3": 15.7, "from_the_nearest_Ir_site_A": 0.0, "Bader_charge_e": 1.69}, "over_the_lowest_form_eV": {"r²SCAN": 0.0}}], "lowest_form_over_the_lowest_state_of_Th_here_eV": {"r²SCAN": 0.0, "PBEsol": 0.0, "RPBE": 0.0}}, {"defect": "Th in place of Ir, with one Ir vacancy", "searched": {"PET-MAD": {"starts": 20, "forms": 4, "paths": 8}, "r²SCAN": {"forms": 2, "paths": 2}}, "forms": [{"form": "A", "Th": {"neighbours_A": {"Ir": [2.68, 2.68, 2.69, 2.69, 2.84, 2.85, 3.01, 3.01, 3.01, 3.01, 3.19, 3.48, 3.48]}, "next_atom_beyond_those_A": 3.87, "Voronoi_volume_A3": 18.1, "from_the_nearest_Ir_site_A": 0.49, "Bader_charge_e": 1.76}, "emptiest_Ir_site_before_it_was_emptied": {"neighbours_A": {"Ir": [2.72, 2.72, 2.72, 2.72, 2.72, 2.72, 2.72, 2.72, 2.72, 2.72, 2.72, 2.72]}, "next_atom_beyond_those_A": 3.84, "Voronoi_volume_A3": 14.2}, "nearest_atom_to_that_site_now_A": 2.23, "Th_to_that_A": 2.23, "over_the_lowest_form_eV": {"r²SCAN": 0.0}}, {"form": "B", "Th": {"neighbours_A": {"Ir": [2.81, 2.81, 2.81, 2.81, 2.81, 2.82, 2.82, 2.82, 2.82, 2.82, 2.83, 2.83]}, "next_atom_beyond_those_A": 3.82, "Voronoi_volume_A3": 15.8, "from_the_nearest_Ir_site_A": 0.03, "Bader_charge_e": 1.68}, "emptiest_Ir_site_before_it_was_emptied": {"neighbours_A": {"Ir": [2.72, 2.72, 2.72, 2.72, 2.72, 2.72, 2.72, 2.72, 2.72, 2.72, 2.72, 2.72]}, "next_atom_beyond_those_A": 3.84, "Voronoi_volume_A3": 14.2}, "nearest_atom_to_that_site_now_A": 2.6, "Th_to_that_A": 4.68, "over_the_lowest_form_eV": {"r²SCAN": 1.18}}], "lowest_form_over_the_lowest_state_of_Th_here_eV": {"r²SCAN": 0.45, "PBEsol": 0.73, "RPBE": 0.51}, "main_hops": [{"hop": 1, "between_forms": ["A", "A"], "atoms_that_move_A": [["Th", 1.74]], "Th_at_the_top": {"neighbours_A": {"Ir": [2.58, 2.58, 2.58, 2.58]}, "next_atom_beyond_those_A": 3.07, "Voronoi_volume_A3": 19.2, "Bader_charge_e": 1.76}, "top_over_its_two_ends_eV": {"r²SCAN": [0.26, 0.26]}, "top_over_the_lowest_form_eV": {"r²SCAN": 0.26}}, {"hop": 2, "between_forms": ["A", "B"], "atoms_that_move_A": [["Ir", 2.57]], "Ir_at_the_top": {"neighbours_A": {"Ir": [2.47, 2.48, 2.52, 2.53, 2.87, 2.9, 2.99, 3.06], "Th": [3.1]}, "next_atom_beyond_those_A": 3.52, "Voronoi_volume_A3": 17.7, "Bader_charge_e": -0.05}, "top_over_its_two_ends_eV": {"r²SCAN": [2.54, 1.36]}, "top_over_the_lowest_form_eV": {"r²SCAN": 2.54}}], "lowest_route_in_any_direction": {"hops_in_a_repeat": 7, "repeat_A": 2.72, "highest_hop": 2, "migration_barrier_eV": {"r²SCAN": 2.54, "PBEsol": 2.65, "RPBE": 2.35}}}, {"defect": "Th as an interstitial, or on a site beside an interstitial Ir atom", "not_calculated": "The learned potential put this defect's forms, and any routes that it found, over 1 eV above another's."}], "at_the_interface": [{"defect": "Th on a site", "searched": {"PET-MAD": {"starts": 42, "forms": 19}, "r²SCAN": {"forms": 4}}, "forms": [{"form": "A", "Th": {"height_A": 0.58, "neighbours_A": {"O": [2.3, 2.31, 2.46, 2.46, 2.71]}, "next_atom_beyond_those_A": 2.95, "Voronoi_volume_A3": 16.5, "from_the_nearest_Ir_site_A": 1.57, "Bader_charge_e": 2.48}, "host_atoms_well_off_their_sites": 1, "over_the_lowest_form_eV": {"r²SCAN": 0.0}}, {"form": "B", "Th": {"height_A": 0.58, "neighbours_A": {"O": [2.31, 2.35, 2.4, 2.59, 2.67, 2.9], "Si": [2.85]}, "next_atom_beyond_those_A": 2.97, "Voronoi_volume_A3": 16.3, "from_the_nearest_Ir_site_A": 1.57, "Bader_charge_e": 2.48}, "host_atoms_well_off_their_sites": 3, "over_the_lowest_form_eV": {"r²SCAN": 0.07}}], "lowest_form_over_the_lowest_state_of_Th_here_eV": {"r²SCAN": 0.0, "PBEsol": 0.0, "RPBE": 0.24}}, {"defect": "Th in place of Ir, with one Ir vacancy", "searched": {"PET-MAD": {"starts": 292, "forms": 241, "paths": 239}, "r²SCAN": {"forms": 17, "paths": 9, "further_tops_looked_at": 4}}, "forms": [{"form": "A", "Th": {"height_A": 0.5, "neighbours_A": {"O": [2.31, 2.32, 2.42, 2.52, 2.67], "Si": [2.84]}, "next_atom_beyond_those_A": 2.95, "Voronoi_volume_A3": 16.4, "from_the_nearest_Ir_site_A": 1.5, "Bader_charge_e": 2.49}, "emptiest_Ir_site_before_it_was_emptied": {"height_A": -0.98, "neighbours_A": {"O": [2.3, 2.79], "Ir": [2.63, 2.64, 2.66, 2.68, 2.72, 2.72, 2.72, 2.74, 2.76]}, "next_atom_beyond_those_A": 3.38, "Voronoi_volume_A3": 14.3}, "nearest_atom_to_that_site_now_A": 2.5, "Th_to_that_A": 3.17, "host_atoms_well_off_their_sites": 4, "over_the_lowest_form_eV": {"r²SCAN": 0.0}}, {"form": "B", "Th": {"height_A": 0.48, "neighbours_A": {"O": [2.12, 2.39, 2.43, 2.58, 2.71]}, "next_atom_beyond_those_A": 2.85, "Voronoi_volume_A3": 17.2, "from_the_nearest_Ir_site_A": 1.63, "Bader_charge_e": 2.53}, "emptiest_Ir_site_before_it_was_emptied": {"height_A": -0.89, "neighbours_A": {"O": [1.98]}, "next_atom_beyond_those_A": 2.69, "Voronoi_volume_A3": 13.4}, "nearest_atom_to_that_site_now_A": 2.29, "Th_to_that_A": 2.44, "host_atoms_well_off_their_sites": 1, "over_the_lowest_form_eV": {"r²SCAN": 1.73}}, {"form": "C", "Th": {"height_A": 0.07, "neighbours_A": {"O": [2.09, 2.39, 2.78], "Ir": [2.68, 2.81]}, "next_atom_beyond_those_A": 3.16, "Voronoi_volume_A3": 19.1, "from_the_nearest_Ir_site_A": 1.54, "Bader_charge_e": 2.35}, "emptiest_Ir_site_before_it_was_emptied": {"height_A": -1.0, "neighbours_A": {"O": [2.06]}, "next_atom_beyond_those_A": 2.62, "Voronoi_volume_A3": 13.9}, "nearest_atom_to_that_site_now_A": 1.83, "Th_to_that_A": 1.83, "over_the_lowest_form_eV": {"r²SCAN": 2.33}}], "lowest_form_over_the_lowest_state_of_Th_here_eV": {"r²SCAN": 0.0, "PBEsol": 0.04, "RPBE": 0.0}, "main_hops": [{"hop": 1, "between_forms": ["B", "one that isn't listed"], "atoms_that_move_A": [["Ir", 2.58], ["O", 0.93]], "Ir_at_the_top": {"height_A": -1.93, "neighbours_A": {"Ir": [2.44, 2.46, 2.47, 2.55, 2.71, 2.84]}, "next_atom_beyond_those_A": 3.15, "Voronoi_volume_A3": 18.0, "Bader_charge_e": -0.03}, "top_over_the_lowest_form_eV": {"r²SCAN": 3.79}}, {"hop": 2, "between_forms": ["C", "B"], "atoms_that_move_A": [["Ir", 3.04], ["Th", 1.6], ["O", 0.98]], "Th_at_the_top": {"height_A": 0.84, "neighbours_A": {"O": [2.13, 2.37, 2.48, 2.53, 2.68], "Ir": [2.47]}, "next_atom_beyond_those_A": 2.97, "Voronoi_volume_A3": 15.1, "Bader_charge_e": 2.38}, "top_over_its_two_ends_eV": {"r²SCAN": [1.54, 2.14]}, "top_over_the_lowest_form_eV": {"r²SCAN": 3.87}}], "lowest_route_along_[-101]": {"hops_in_a_repeat": 14, "repeat_A": {"[-101]": 6.8, "[1-21]": 7.06}, "highest_hop": 2, "migration_barrier_eV": {"r²SCAN": 3.87, "PBEsol": 4.08, "RPBE": 3.86}}, "lowest_route_along_[1-21]": {"hops_in_a_repeat": 14, "repeat_A": {"[-101]": 6.8, "[1-21]": 7.06}, "highest_hop": 2, "migration_barrier_eV": {"r²SCAN": 3.87, "PBEsol": 4.08, "RPBE": 3.86}}}, {"defect": "Th as an interstitial, or on a site beside an interstitial Ir atom", "searched": {"PET-MAD": {"starts": 307, "forms": 59, "paths": 107}, "r²SCAN": {"forms": 6, "paths": 3, "further_tops_looked_at": 5}}, "forms": [{"form": "A", "Th": {"height_A": 0.5, "neighbours_A": {"O": [2.28, 2.33, 2.49, 2.5, 2.64]}, "next_atom_beyond_those_A": 3.0, "Voronoi_volume_A3": 16.4, "from_the_nearest_Ir_site_A": 1.5, "Bader_charge_e": 2.47}, "Ir_atom_farthest_off_a_site": {"height_A": 1.0, "neighbours_A": {"O": [1.95, 2.0]}, "next_atom_beyond_those_A": 2.29, "Voronoi_volume_A3": 13.1, "from_the_nearest_Ir_site_A": 2.28}, "Th_to_that_A": 3.86, "host_atoms_well_off_their_sites": 2, "over_the_lowest_form_eV": {"r²SCAN": 0.0}}, {"form": "B", "Th": {"height_A": 1.34, "neighbours_A": {"O": [2.13, 2.31, 2.31, 2.46, 2.49], "Ir": [2.71]}, "next_atom_beyond_those_A": 2.94, "Voronoi_volume_A3": 14.3, "from_the_nearest_Ir_site_A": 2.61, "Bader_charge_e": 2.48}, "host_atoms_well_off_their_sites": 2, "over_the_lowest_form_eV": {"r²SCAN": 1.46}}, {"form": "C", "Th": {"height_A": 0.91, "neighbours_A": {"O": [2.24, 2.36, 2.52, 2.64], "Ir": [2.68, 2.8]}, "next_atom_beyond_those_A": 3.04, "Voronoi_volume_A3": 16.5, "from_the_nearest_Ir_site_A": 2.13, "Bader_charge_e": 2.33}, "Ir_atom_farthest_off_a_site": {"height_A": 1.0, "neighbours_A": {"O": [2.0, 2.18, 2.21]}, "next_atom_beyond_those_A": 2.43, "Voronoi_volume_A3": 12.9, "from_the_nearest_Ir_site_A": 2.36}, "Th_to_that_A": 2.68, "host_atoms_well_off_their_sites": 3, "over_the_lowest_form_eV": {"r²SCAN": 2.83}}], "lowest_form_over_the_lowest_state_of_Th_here_eV": {"r²SCAN": 0.92, "PBEsol": 1.26, "RPBE": 1.46}, "main_hops": [{"hop": 1, "between_forms": ["one that isn't listed", "C"], "atoms_that_move_A": [["Ir", 2.65], ["Ir", 2.61], ["Th", 2.55], ["Ir", 2.41], ["O", 1.66], ["O", 1.65], ["O", 1.22], ["O", 1.22], ["O", 1.04], ["O", 1.0], ["Si", 0.99], ["Si", 0.99]], "Th_at_the_top": {"height_A": 1.33, "neighbours_A": {"O": [2.19, 2.35, 2.4, 2.72, 2.82], "Ir": [2.52]}, "next_atom_beyond_those_A": 2.85, "Voronoi_volume_A3": 14.8, "Bader_charge_e": 2.33}, "top_over_the_lowest_form_eV": {"r²SCAN": 4.02}}, {"hop": 2, "between_forms": ["B", "C"], "atoms_that_move_A": [["Th", 5.02], ["Ir", 2.76], ["O", 1.06]], "Th_at_the_top": {"height_A": 1.38, "neighbours_A": {"O": [2.18, 2.35, 2.4, 2.71, 2.81], "Ir": [2.52]}, "next_atom_beyond_those_A": 2.87, "Voronoi_volume_A3": 14.7, "Bader_charge_e": 2.34}, "top_over_its_two_ends_eV": {"r²SCAN": [2.56, 1.19]}, "top_over_the_lowest_form_eV": {"r²SCAN": 4.02}}], "lowest_route_along_[-101]": {"hops_in_a_repeat": 5, "repeat_A": {"[-101]": 9.52, "[1-21]": 2.35}, "highest_hop": 2, "migration_barrier_eV": {"r²SCAN": 4.02, "PBEsol": 3.73, "RPBE": 3.87}}, "lowest_route_along_[1-21]": {"hops_in_a_repeat": 5, "repeat_A": {"[-101]": 9.52, "[1-21]": 2.35}, "highest_hop": 2, "migration_barrier_eV": {"r²SCAN": 4.02, "PBEsol": 3.73, "RPBE": 3.87}}}], "result": {"in the perfect crystal": {"carried_in_r²SCAN_by": "Th in place of Ir, with one Ir vacancy", "activation_energy_eV": {"r²SCAN": 3.0, "PBEsol": 3.38, "RPBE": 2.86}}, "along [-101]": {"carried_in_r²SCAN_by": "Th in place of Ir, with one Ir vacancy", "activation_energy_eV": {"r²SCAN": 3.87, "PBEsol": 4.12, "RPBE": 3.86}}, "along [1-21]": {"carried_in_r²SCAN_by": "Th in place of Ir, with one Ir vacancy", "activation_energy_eV": {"r²SCAN": 3.87, "PBEsol": 4.12, "RPBE": 3.86}}, "segregation_energy_eV_negative_if_bound": {"r²SCAN": -8.01, "PBEsol": -7.48, "RPBE": -7.18}, "easiest_top_over_the_lowest_state_in_the_perfect_crystal_eV": {"r²SCAN": -4.14, "PBEsol": -3.36, "RPBE": -3.33}, "easiest_direction_less_the_perfect_crystal_eV": {"r²SCAN": 0.87, "PBEsol": 0.74, "RPBE": 0.99}, "agreement": "The methods agree on the sign. In r²SCAN, PBEsol and RPBE the activation energy is higher along the interface. They span 0.25 eV, or 25% of the largest.", "with_the_segregation_energy_counted": {"about": "That difference plus the segregation energy is the change in the activation energy of the flux of Th, while it's dilute and in equilibrium with the perfect crystal. A strongly bound one soon fills its sites, and then gains less.", "easiest_direction_less_the_perfect_crystal_eV": {"r²SCAN": -7.14, "PBEsol": -6.74, "RPBE": -6.19}, "agreement": "The methods agree on the sign. In r²SCAN, PBEsol and RPBE that flux has a lower activation energy along the interface. They span 0.95 eV, or 13% of the largest."}, "log10_rates": {"about": "The common logarithm of (kT/h) exp(−E/kT), per second, with that activation energy as E. The prefactor is assumed, and entropies and correlation are left out, so it may be off by a few powers of ten.", "at_100_C": {"easiest direction": {"r²SCAN": -39.4, "PBEsol": -42.8, "RPBE": -39.2, "spread": 3.6}, "perfect crystal": {"r²SCAN": -27.6, "PBEsol": -32.8, "RPBE": -25.7, "spread": 7.1}}, "at_400_C": {"easiest direction": {"r²SCAN": -15.8, "PBEsol": -17.7, "RPBE": -15.8, "spread": 1.9}, "perfect crystal": {"r²SCAN": -9.3, "PBEsol": -12.2, "RPBE": -8.3, "spread": 3.9}}}}, "structures": {"of": "Th in place of Ir, with one Ir vacancy, at the interface, relaxed in r²SCAN", "cell_A": [[9.5154, 2.3545, 0.0], [-6.7967, 7.0634, 0.0], [0.8996, 0.0481, 23.8872]], "interface_at_z_A": 11.94, "symbols": "Si Si Si Si O O O O O O O O Ir Ir Ir Ir Ir Ir Ir Ir Ir Ir Ir Ir Ir O O O O O O O O Si Si Si Si O O O O O O O O Si Si Si Si O O O O O O O O Si Si Si Si O O O O O O O O Si Si Si Si O O O O O O O O Ir Ir Ir Ir Ir Ir Ir Ir Ir Ir Ir Ir Ir Ir Ir Ir Ir Ir Ir Ir Ir Ir Ir Ir Ir Ir Ir Ir Ir Ir Ir Ir Ir Ir Ir Ir Ir Ir Ir Ir Ir Ir Ir Ir Ir Ir Ir Ir Ir Ir Ir Ir Ir Ir Ir Ir Ir Ir Ir Ir Ir Ir Ir Th", "lowest_form_A": [[6.92, 3.02, 21.11], [3.66, 5.94, 20.97], [1.98, 1.24, 21.06], [-1.11, 5.53, 21.12], [6.95, 1.86, 22.28], [3.87, 4.54, 21.79], [-5.1, 6.9, 21.82], [-1.07, 4.18, 21.99], [-1.36, 6.79, 22.16], [1.69, 2.42, 22.22], [2.85, 6.95, 21.95], [6.92, 4.42, 21.89], [-5.23, 6.78, 23.82], [-0.68, 2.0, 0.01], [-2.09, 4.31, 0.05], [-2.53, 6.75, 23.87], [1.99, 2.03, 0.01], [0.62, 4.4, 0.06], [-0.79, 6.67, 0.04], [4.71, 2.02, 0.02], [4.2, 4.46, 23.78], [2.86, 6.81, 23.87], [7.37, 2.01, 0.01], [6.94, 4.45, 23.86], [4.71, 6.74, 0.04], [-2.07, 7.64, 13.04], [2.27, 5.38, 12.9], [0.38, 0.02, 12.52], [6.74, 5.43, 13.21], [0.76, 7.54, 12.98], [3.5, 2.93, 13.05], [5.16, 7.34, 12.76], [0.22, 2.64, 13.01], [1.3, 6.31, 13.84], [4.5, 1.92, 13.88], [6.1, 6.74, 13.95], [0.18, 1.18, 13.7], [5.78, 2.92, 14.19], [2.31, 6.79, 15.02], [1.48, 1.0, 14.61], [-2.49, 5.37, 14.75], [0.14, 5.39, 14.52], [3.92, 1.61, 15.35], [4.86, 6.05, 14.84], [8.38, 3.2, 14.59], [6.97, 3.05, 15.34], [3.56, 6.18, 15.84], [2.42, 1.29, 15.86], [-1.08, 5.3, 15.56], [6.91, 1.75, 16.3], [3.26, 4.69, 16.37], [-4.32, 7.01, 16.72], [-1.09, 3.91, 16.37], [-1.08, 6.51, 16.59], [1.86, 2.51, 16.75], [3.81, 7.17, 17.04], [6.71, 4.32, 16.31], [-0.46, 7.76, 17.38], [2.49, 3.8, 17.49], [4.16, 8.6, 17.68], [7.46, 5.37, 17.31], [-1.66, 8.32, 18.3], [1.26, 4.63, 18.12], [2.82, 9.44, 17.95], [6.35, 6.24, 18.11], [0.78, 7.23, 18.29], [3.55, 3.32, 18.61], [-4.55, 5.98, 19.04], [-1.14, 2.28, 18.4], [1.26, 5.92, 19.12], [4.42, 2.2, 19.4], [-3.55, 4.78, 19.42], [9.16, 3.43, 19.1], [5.6, 2.91, 20.21], [2.8, 6.01, 19.6], [0.96, 1.61, 19.86], [-2.21, 5.46, 19.97], [0.31, 5.74, 20.4], [3.46, 1.39, 20.43], [5.19, 6.31, 20.56], [8.2, 2.72, 20.17], [-4.83, 5.96, 2.14], [0.61, 1.23, 2.19], [-0.75, 3.59, 2.2], [-2.12, 5.93, 2.21], [3.32, 1.26, 2.14], [1.99, 3.6, 2.18], [0.61, 5.97, 2.13], [-0.76, 8.3, 2.23], [4.67, 3.61, 2.12], [3.31, 5.95, 2.15], [1.97, 8.31, 2.12], [7.41, 3.6, 2.12], [6.03, 5.94, 2.17], [-3.5, 5.16, 4.38], [-4.86, 7.5, 4.36], [0.59, 2.8, 4.4], [-0.79, 5.14, 4.39], [-2.14, 7.52, 4.42], [3.3, 2.81, 4.38], [1.94, 5.16, 4.37], [0.6, 7.5, 4.38], [6.03, 2.79, 4.4], [4.65, 5.15, 4.39], [3.3, 7.5, 4.4], [8.74, 2.8, 4.36], [-2.14, 2.8, 4.36], [-2.16, 4.37, 6.61], [-3.51, 6.72, 6.61], [1.93, 2.0, 6.61], [0.56, 4.37, 6.61], [-0.78, 6.74, 6.58], [4.64, 2.02, 6.61], [3.28, 4.36, 6.61], [1.92, 6.72, 6.62], [7.36, 2.02, 6.61], [5.98, 4.38, 6.59], [4.64, 6.72, 6.62], [-6.23, 6.71, 6.6], [-0.8, 2.02, 6.63], [-0.82, 3.58, 8.83], [-2.18, 5.95, 8.82], [3.25, 1.21, 8.86], [1.9, 3.57, 8.86], [0.56, 5.95, 8.82], [-0.82, 8.26, 8.82], [4.61, 3.6, 8.84], [3.27, 5.94, 8.86], [1.92, 8.28, 8.83], [7.33, 3.62, 8.83], [5.94, 5.94, 8.84], [-4.93, 5.9, 8.83], [0.55, 1.21, 8.78], [0.49, 2.81, 11.04], [-0.89, 5.15, 10.95], [-2.14, 7.53, 11.03], [3.19, 2.74, 10.97], [1.81, 5.12, 10.92], [0.55, 7.5, 10.99], [6.04, 2.78, 10.91], [8.67, 2.8, 10.92], [-2.24, 2.8, 11.04], [-3.53, 5.21, 10.92], [1.83, 0.41, 10.95], [4.51, 4.93, 12.45]], "top_of_the_easiest_route_A": [[6.92, 3.02, 21.11], [3.66, 5.94, 20.97], [1.98, 1.24, 21.06], [-1.11, 5.53, 21.12], [6.95, 1.86, 22.28], [3.87, 4.54, 21.79], [-5.1, 6.9, 21.82], [-1.07, 4.18, 21.99], [-1.36, 6.79, 22.16], [1.69, 2.42, 22.22], [2.85, 6.95, 21.95], [6.92, 4.42, 21.89], [-5.23, 6.78, 23.82], [-0.68, 2.0, 0.01], [-2.09, 4.31, 0.05], [-2.53, 6.75, 23.87], [1.99, 2.03, 0.01], [0.62, 4.4, 0.06], [-0.79, 6.67, 0.04], [4.71, 2.02, 0.02], [4.2, 4.46, 23.78], [2.86, 6.81, 23.87], [7.37, 2.01, 0.01], [6.94, 4.45, 23.86], [4.71, 6.74, 0.04], [-1.76, 7.83, 12.95], [0.76, 5.54, 12.67], [0.16, -0.4, 12.84], [6.19, 5.22, 12.8], [0.73, 7.04, 14.66], [3.4, 2.9, 12.98], [5.7, 7.81, 12.93], [-0.5, 2.26, 12.61], [0.83, 5.46, 14.32], [4.32, 1.94, 13.85], [5.79, 6.48, 13.83], [-0.13, 1.01, 13.6], [5.62, 2.74, 14.43], [2.17, 4.92, 14.96], [1.02, 1.52, 14.58], [-2.89, 4.6, 15.14], [-0.4, 4.59, 14.8], [3.57, 1.26, 15.09], [4.45, 5.87, 14.49], [8.08, 2.91, 14.53], [6.78, 2.96, 15.54], [3.47, 5.54, 15.7], [2.1, 1.19, 15.74], [-1.53, 4.97, 15.89], [6.72, 1.78, 16.61], [3.78, 4.32, 16.72], [-4.97, 6.79, 16.32], [-1.33, 4.01, 17.16], [-1.37, 6.48, 16.42], [2.0, 2.3, 16.89], [3.28, 6.87, 16.6], [6.72, 4.36, 16.33], [-0.66, 7.56, 17.4], [2.64, 3.57, 17.63], [4.08, 8.04, 17.39], [7.55, 4.96, 17.6], [-1.84, 8.06, 18.4], [1.39, 4.51, 18.07], [3.09, 8.71, 18.48], [6.65, 5.32, 18.9], [0.6, 6.96, 18.2], [3.45, 3.13, 18.93], [-4.12, 5.12, 18.13], [-0.82, 1.54, 17.93], [1.26, 5.78, 19.08], [4.42, 2.01, 19.53], [-3.39, 4.42, 19.41], [9.34, 3.02, 19.11], [5.66, 2.76, 20.19], [2.79, 5.96, 19.59], [1.04, 1.49, 19.78], [-2.22, 5.4, 19.94], [0.32, 5.64, 20.38], [3.53, 1.23, 20.62], [5.11, 6.54, 20.62], [8.24, 2.72, 20.23], [-4.81, 5.99, 2.13], [0.64, 1.26, 2.19], [-0.73, 3.61, 2.2], [-2.11, 5.95, 2.22], [3.34, 1.28, 2.14], [2.01, 3.63, 2.18], [0.63, 5.98, 2.12], [-0.74, 8.33, 2.23], [4.68, 3.62, 2.12], [3.33, 5.98, 2.15], [1.99, 8.34, 2.12], [7.43, 3.63, 2.12], [6.04, 5.96, 2.17], [-3.46, 5.21, 4.39], [-4.82, 7.54, 4.38], [0.63, 2.86, 4.39], [-0.74, 5.2, 4.39], [-2.09, 7.56, 4.41], [3.34, 2.83, 4.39], [2.0, 5.2, 4.39], [0.62, 7.55, 4.36], [6.06, 2.85, 4.38], [4.7, 5.2, 4.38], [3.35, 7.54, 4.39], [8.78, 2.85, 4.35], [-2.1, 2.85, 4.35], [-2.1, 4.43, 6.63], [-3.45, 6.79, 6.62], [1.99, 2.09, 6.6], [0.63, 4.44, 6.6], [-0.73, 6.8, 6.62], [4.7, 2.09, 6.64], [3.35, 4.44, 6.6], [1.98, 6.78, 6.6], [7.42, 2.09, 6.58], [6.05, 4.44, 6.58], [4.7, 6.79, 6.62], [-6.17, 6.79, 6.59], [-0.72, 2.09, 6.58], [-0.76, 3.65, 8.84], [-2.07, 6.03, 8.87], [3.37, 1.34, 8.85], [1.98, 3.67, 8.86], [0.62, 6.04, 8.78], [-0.69, 8.41, 8.87], [4.7, 3.68, 8.84], [3.34, 6.04, 8.92], [1.97, 8.37, 8.76], [7.41, 3.71, 8.69], [6.08, 6.01, 8.87], [-4.83, 6.02, 8.78], [0.61, 1.31, 8.78], [0.63, 2.81, 10.94], [-0.72, 5.29, 10.95], [-2.13, 7.59, 10.95], [3.34, 2.91, 10.99], [1.96, 5.26, 10.97], [7.55, 2.48, 10.82], [4.7, 5.32, 11.01], [3.26, 7.66, 10.98], [-2.1, 2.84, 11.14], [-3.51, 5.31, 10.98], [1.97, 0.55, 10.89], [7.39, 1.0, 12.79]]}, "notes_on_the_results": {"doubts": ["For Th in place of Ir, with one Ir vacancy, at the interface: in its lowest form the two sides have sheared by 0.4 Å, which one defect couldn't do to a wide interface, so its energy depends on the cell's coverage.", "For Th as an interstitial, or on a site beside an interstitial Ir atom, at the interface: at its highest point in either direction the two sides have sheared by 0.4 Å, which one defect couldn't do to a wide interface, so that barrier may depend on the cell's width.", "For Th as an interstitial, or on a site beside an interstitial Ir atom, at the interface: the host can rebuild around it into a structure that is 1.71 eV lower in r²SCAN, at the relaxations' settings. That was set aside, so its forms here are only metastable, and a route through rebuilt ones might have a lower top.", "For Th as an interstitial, or on a site beside an interstitial Ir atom, at the interface: it probably lies lower just beyond the searched zone, so it may not stay at the interface.", "For Th as an interstitial, or on a site beside an interstitial Ir atom, at the interface: its highest hop along [-101] moves 3 atoms at once, by 8.8 Å in all, in a cell only 9.8 Å wide, so its barrier may depend on that width.", "For Th as an interstitial, or on a site beside an interstitial Ir atom, at the interface: its highest hop along [1-21] moves 3 atoms at once, by 8.8 Å in all, in a cell only 9.8 Å wide, so its barrier may depend on that width."]}, "run_times": ["search for forms and paths on the learned potential PET-MAD, 29 runs (107 to 147 atoms): 2 to 3,549 s each on 8 vCPUs (AMD EPYC, Intel Xeon).", "search for forms and paths on the learned potential PET-MAD, 3 runs (145 to 147 atoms): 62 to 11,478 s each on 16 vCPUs (AMD EPYC, Intel Xeon).", "r²SCAN relaxations of forms, paths and saddles in the DFT code, 58 runs (145 to 147 atoms): 215 to 11,171 s each on 16 vCPUs (AMD EPYC, AMD EPYC 9755, Intel Xeon, Intel Xeon 6975P-C, Intel Xeon Platinum 8488C).", "r²SCAN single point, with a search for lower electronic states, in the DFT code, 11 runs (145 to 147 atoms): 52 to 63 s each on one H100.", "PBEsol stresses of the perfect crystal, for its lattice, in the DFT code (1 atoms): 5 s on 16 vCPUs (AMD EPYC).", "PBEsol single point, with a search for lower electronic states, in the DFT code, 6 runs (108 to 147 atoms): 27 to 33 s each on one H100.", "RPBE stresses of the perfect crystal, for its lattice, in the DFT code (1 atoms): 5 s on 16 vCPUs (AMD EPYC).", "RPBE single point, with a search for lower electronic states, in the DFT code, 6 runs (108 to 147 atoms): 28 to 35 s each on one H100.", "r²SCAN relaxations of forms, paths and saddles in the DFT code, 2 runs (145 atoms): 12,869 to 15,668 s each on 32 vCPUs (AMD EPYC 9755, Intel Xeon).", "r²SCAN single point, with a search for lower electronic states, in the DFT code, 6 runs (107 to 145 atoms): 349 to 756 s each on 16 vCPUs (AMD EPYC, Intel Xeon, Intel Xeon 6975P-C).", "PBEsol single point, with a search for lower electronic states, in the DFT code, 3 runs (107 to 145 atoms): 189 to 1,012 s each on 16 vCPUs (Intel Xeon, Intel Xeon 6975P-C).", "RPBE single point, with a search for lower electronic states, in the DFT code, 3 runs (107 to 145 atoms): 260 to 735 s each on 16 vCPUs (Intel Xeon, Intel Xeon 6975P-C).", "r²SCAN single point, with a search for lower electronic states, in the DFT code, 2 runs (108 to 146 atoms): 48 to 49 s each on one H200.", "PBEsol single point, with a search for lower electronic states, in the DFT code, 2 runs (108 to 146 atoms): 22 s each on one H200.", "RPBE single point, with a search for lower electronic states, in the DFT code, 2 runs (108 to 146 atoms): 22 to 29 s each on one H200.", "r²SCAN relaxations of forms, paths and saddles in the DFT code, 5 runs (107 to 108 atoms): 714 to 2,849 s each on 8 vCPUs (Intel Xeon)."]}